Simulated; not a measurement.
{"formula": "Na2Mg5(PO4)4", "space_group": "P-1", "property": "electric field gradients and quadrupole couplings", "method": {"name": "r²SCAN", "program": "dft", "known_error": "In our tests on 74 crystals, 83 quadrupole couplings of various elements lay typically 10% from the measured ones, and within 25% four times in five, though small ones can be far off."}, "notes": ["The gradients are for atoms at rest. Vzz is the tensor's principal value of largest size. A coupling is the size of eQVzz/h, for the isotope's tabulated quadrupole moment Q (Stone, IAEA, INDC(NDS)-0833, 2021). A site's number counts its element's sites in the structure's order.", "The remaining notes are on the crystal's structure and ground state.", "The gap in r²SCAN is typically 20 to 30% too narrow, by our tests."], "caution": "Some of these results are doubtful; see the notes after them.", "structure": {"cell": {"a": 5.16, "b": 7.915, "c": 8.103, "alpha": 110.57, "beta": 90.43, "gamma": 101.9}, "sites": [["Na", "2i", 0.4355, 0.9646, 0.704], ["Mg", "1a", 0, 0, 0], ["Mg", "2i", 0.0931, 0.2547, 0.7802], ["Mg", "2i", 0.3631, 0.5924, 0.3277], ["P", "2i", 0.1321, 0.2116, 0.4302], ["P", "2i", 0.3817, 0.6982, 0.9708], ["O", "2i", 0.0679, 0.0289, 0.2667], ["O", "2i", 0.1138, 0.754, 0.4684], ["O", "2i", 0.2426, 0.6736, 0.134], ["O", "2i", 0.2587, 0.8303, 0.9145], ["O", "2i", 0.2661, 0.3693, 0.3768], ["O", "2i", 0.3181, 0.2171, 0.9683], ["O", "2i", 0.328, 0.1844, 0.5627], ["O", "2i", 0.3429, 0.5068, 0.8242]], "relaxed_in": "r²SCAN", "starting_structure": "a measured one from the Crystallography Open Database"}, "values": {"sites": {"Na": {"Vzz_1e21_V_per_m2": -0.71, "asymmetry": 0.84, "Vzz_axis": "at 28° to its shortest bond (to O)", "isotope": "23Na", "quadrupole_coupling_size_MHz": 1.78, "highest_NQR_line_MHz": 0.989}, "Mg1": {"Vzz_1e21_V_per_m2": -1.6, "asymmetry": 0.97, "isotope": "25Mg", "quadrupole_coupling_size_MHz": 7.72, "highest_NQR_line_MHz": 2.05}, "Mg2": {"Vzz_1e21_V_per_m2": -0.93, "asymmetry": 0.78, "isotope": "25Mg", "quadrupole_coupling_size_MHz": 4.49, "highest_NQR_line_MHz": 1.23}, "Mg3": {"Vzz_1e21_V_per_m2": 1.86, "asymmetry": 0.96, "isotope": "25Mg", "quadrupole_coupling_size_MHz": 8.93, "highest_NQR_line_MHz": 2.38}, "P1": {"Vzz_1e21_V_per_m2": 1.83, "asymmetry": 0.92}, "P2": {"Vzz_1e21_V_per_m2": -2.09, "asymmetry": 0.96}, "O1": {"Vzz_1e21_V_per_m2": 9.05, "asymmetry": 0.1, "isotope": "17O", "quadrupole_coupling_size_MHz": 5.6, "highest_NQR_line_MHz": 1.68}, "O2": {"Vzz_1e21_V_per_m2": 8.62, "asymmetry": 0.28, "isotope": "17O", "quadrupole_coupling_size_MHz": 5.33, "highest_NQR_line_MHz": 1.58}, "O3": {"Vzz_1e21_V_per_m2": 8.95, "asymmetry": 0.19, "isotope": "17O", "quadrupole_coupling_size_MHz": 5.54, "highest_NQR_line_MHz": 1.65}, "O4": {"Vzz_1e21_V_per_m2": 8.69, "asymmetry": 0.27, "isotope": "17O", "quadrupole_coupling_size_MHz": 5.38, "highest_NQR_line_MHz": 1.59}, "O5": {"Vzz_1e21_V_per_m2": 8.67, "asymmetry": 0.14, "isotope": "17O", "quadrupole_coupling_size_MHz": 5.37, "highest_NQR_line_MHz": 1.6}, "O6": {"Vzz_1e21_V_per_m2": 9.51, "asymmetry": 0.19, "isotope": "17O", "quadrupole_coupling_size_MHz": 5.89, "highest_NQR_line_MHz": 1.75}, "O7": {"Vzz_1e21_V_per_m2": 8.45, "asymmetry": 0.19, "isotope": "17O", "quadrupole_coupling_size_MHz": 5.23, "highest_NQR_line_MHz": 1.56}, "O8": {"Vzz_1e21_V_per_m2": 9.12, "asymmetry": 0.31, "isotope": "17O", "quadrupole_coupling_size_MHz": 5.64, "highest_NQR_line_MHz": 1.66}}}, "ground_state": {"method": "r²SCAN", "program": "dft", "energy_above_hull_meV_per_atom": 0, "magnetic_order": "none"}, "notes_on_the_results": {"notes": ["Where the asymmetry is near 1, Vzz's sign and axis say little."]}, "run_times": {"this_property": ["r²SCAN single point with electric field gradients (27 atoms, 140 k-points): 11 s on 16 vCPUs (AMD EPYC)."]}}